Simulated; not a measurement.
{"formula": "Rb3HSe2O8", "space_group": "C2/m", "property": "effective masses", "method": {"name": "r²SCAN without spin–orbit coupling or phonons, as the bare bands' conductivity masses, averaged over each edge's carriers at 300 K", "program": "The DFT code and BoltzTraP2 26.3.1", "known_error": "We have no test on bands as narrow as its holes', whose masses depend strongly on the functional, and whose real carriers often hop as small polarons, while in our tests the electrons' masses of 12 semiconductors were 8% off HSE06's."}, "notes": ["A carrier's mass is the harmonic mean over directions.", "The distance to the next band is the least at one k-point, among the states within 0.1 eV of the edge.", "The remaining notes are on the crystal's structure and ground state.", "The gap in r²SCAN is typically 20 to 30% too narrow, by our tests."], "structure": {"cell": {"a": 10.477, "b": 6.046, "c": 8.218, "beta": 113.29}, "sites": [["Rb", "2a", 0, 0, 0], ["Rb", "4i", 0.1974, 0, 0.6078], ["H", "2b", 0, 0.5, 0], ["Se", "4i", 0.4273, 0, 0.236], ["O", "4i", 0.2816, 0, 0.2635], ["O", "4i", 0.3886, 0, 0.0136], ["O", "8j", 0.0189, 0.2756, 0.3128]], "relaxed_in": "r²SCAN", "starting_structure": "a calculated one from the Materials Project"}, "values": {"electron_mass_mₑ": 0.58, "electron_masses_by_direction_mₑ": {"along a": 0.55, "normal to the ab plane": 0.6, "along b": 0.6}, "electron_density_of_states_mass_mₑ": 0.57, "effective_density_of_conduction_states_at_300_K_per_cm3": 1.1e+19, "conduction_bottom_at": "Γ", "distance_to_the_next_conduction_band_eV": 0.98, "hole_mass_mₑ": 8.1, "hole_masses_by_direction_mₑ": {"along a": 5.5, "along b": 6.2, "normal to the ab plane": 35}, "hole_density_of_states_mass_mₑ": 8.4, "effective_density_of_valence_states_at_300_K_per_cm3": 6.1e+20, "valence_top_at": "Γ", "distance_to_the_next_valence_band_eV": 0.01}, "ground_state": {"method": "r²SCAN", "program": "dft", "energy_above_hull_meV_per_atom": 0, "magnetic_order": "none"}, "run_times": {"this_property": ["r²SCAN single point with band energies, 5 runs (14 atoms, 48 k-points): from 6 s (bands at 69 k-points) to 47 s (bands at 320 k-points) on 16 vCPUs (Intel Xeon), summing to 97 s.", "BoltzTraP2, band interpolation and Boltzmann transport (14 atoms, 6 bands, 326 irreducible k-points): 8 s on 4 vCPUs (AMD EPYC).", "Together these used 26 vCPU-minutes."]}}